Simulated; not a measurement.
{"formula": "HfTi2Ru3", "space_group": "P4/mmm", "property": "orbital make-up of the electronic states", "method": {"name": "r²SCAN, with Löwdin's projections of the states", "program": "our DFT code", "known_error": "In our tests on 61 crystals, our DFT code and VASP agreed within 0.05 eV on a centre and 1 point on a share nine times in ten, but another choice of orbitals often changes a share by 10 to 60% of itself, and typically moves a centre by 0.1 eV, or by 0.3 for an early metal's d and 0.7 for a metal's p."}, "notes": ["Our DFT code projects the states on free atoms' orbitals, made orthogonal by Löwdin's method, and our own script averages over energy, so counts and shares are approximate.", "A shell's centre is the mean energy of the middle 80% of its filled states, over all its element's atoms, and its marks are the means around their 10% and 90% points. Its count includes its share of the bonds, so a formally empty shell has one too.", "Energies are from the Fermi level, and states are counted down to −12 eV, or −17 for Hf 5d and Ti 3d. A shell may have gaps between its marks, so its centre is a mean and needn't be a level. Weight in a distant band can pull a mark far out, and the centre too.", "Densities of states are of both spins, and are converged to about 5%, except beside narrow peaks and in dips. Those at the Fermi level are averaged over about 0.1 eV, so beside a steep edge they take in its tail.", "The rest of the states lies in shells that aren't named, such as most elements' outer s, or in no orbital, as between the atoms. Most metals' empty p shells aren't projected on, so their neighbours' counts and shares take in part of that weight.", "These states are calculated without spin–orbit coupling, which would split Hf 5d."], "structure": {"cell": {"a": 3.123, "c": 9.375}, "sites": [["Hf", "1a", 0, 0, 0], ["Ti", "2g", 0, 0, 0.3381], ["Ru", "1d", 0.5, 0.5, 0.5], ["Ru", "2h", 0.5, 0.5, 0.177]], "relaxed_in": "r²SCAN", "starting_structure": "a calculated one from the Alexandria database"}, "values": {"filled_shells": {"Hf 5d": {"electrons_per_atom": 2.9, "centre_eV": -3.15, "lower_mark_eV": -4.9, "upper_mark_eV": -1.1}, "Ti 3d": {"electrons_per_atom": 2.7, "centre_eV": -2.72, "lower_mark_eV": -4.5, "upper_mark_eV": -1.0}, "Ru 4d": {"electrons_per_atom": 7.4, "centre_eV": -2.98, "lower_mark_eV": -4.5, "upper_mark_eV": -1.5}}, "states_at_the_fermi_level_per_eV_per_atom": 0.22, "mean_states_per_eV_per_atom_in_ranges_from_the_fermi_level": {"−1.5 to 0 eV": 0.49, "−0.3 to 0 eV": 0.21, "0 to 0.3 eV": 0.22, "0 to 1.5 eV": 1.17}, "shares_at_the_fermi_level_percent": {"Ti 3d": 40, "Ru 4d": 26, "Hf 5d": 13, "the rest": 21}, "states_at_the_fermi_level_per_eV_per_atom_of_its_element": {"Hf 5d": 0.17, "Ti 3d": 0.26, "Ru 4d": 0.11}}, "ground_state": {"method": "r²SCAN", "program": "our DFT code", "energy_above_hull_meV_per_atom": 27, "magnetic_order": "none"}, "notes_on_the_results": {"notes": ["Within 1.5 eV of the Fermi level the density of states, per eV and atom and averaged over about 0.1 eV, is highest (2.12) at +0.95 eV. Within 1.5 eV of the Fermi level it is lowest (0.21) at −0.10 eV."]}, "run_times": {"this_property": ["Our DFT code, r²SCAN single point with density of states (6 atoms, 484 k-points, 3,087-point k-mesh for the density of states): 32 s on 4 vCPUs (AMD EPYC)."]}}